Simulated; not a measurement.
{"formula": "MgZnTe2", "space_group": "P3m1", "property": "band gap", "method": {"name": "HSE06, without phonons or spin–orbit coupling, but for the values that name the coupling", "program": "dft", "known_error": "In our tests on 150 semiconductors to which it gave 1 to 4 eV, HSE06 missed the measured gap by 0.3 eV on average, and was up to about 1 eV too narrow in ionic ones."}, "notes": ["The change that spin–orbit coupling makes to the gap is from HSE06 made self-consistent with it.", "In our tests on 16 gaps under 4 eV, HSE06 with the coupling was 0.2 eV narrower than measured on average, and it can be 1 eV narrower in an ionic crystal."], "caution": "The crystal's structure or ground state is in some doubt; see the notes after the results.", "values": {"band_gap_eV": 2.29, "gap_type": "direct", "valence_top_at": "Γ", "conduction_bottom_at": "Γ", "least_direct_gap_eV": 2.29, "band_gap_with_spin_orbit_eV": 1.99, "least_direct_gap_with_spin_orbit_eV": 1.99}, "structure": {"cell": {"a": 4.411, "c": 7.3}, "sites": [["Mg", "1a", 0, 0, 0], ["Zn", "1b", "1/3", "2/3", 0.4986], ["Te", "1a", 0, 0, 0.3829], ["Te", "1b", "1/3", "2/3", 0.8605]], "relaxed_in": "r²SCAN+rVV10", "starting_structure": "a calculated one from the Alexandria database"}, "ground_state": {"method": "r²SCAN+rVV10", "program": "dft", "energy_above_hull_meV_per_atom": 27, "band_gap_eV": 1.84, "band_gap_with_spin_orbit_eV": 1.57, "magnetic_order": "none"}, "notes_on_the_results": {"notes": ["The remaining notes are on the crystal's structure and ground state.", "Another structure of this formula, one from Alexandria in space group I-42d, lies 11 meV per atom below the crystal."]}, "run_times": {"this_property": ["HSE06 single point with band energies (4 atoms, 100 k-points, bands at 1 k-point): 12 s on 16 vCPUs (AMD EPYC).", "HSE06 single point (4 atoms, 36 k-points): 5 s on 16 vCPUs (AMD EPYC).", "HSE06+SOC single point (4 atoms, 36 k-points): 21 s on 16 vCPUs (AMD EPYC).", "Together these used 10 vCPU-minutes."]}}